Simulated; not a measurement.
{"formula": "LaZnInS3", "space_group": "Pnma", "property": "phonon spectrum", "method": {"name": "harmonic phonons by finite displacements in r²SCAN", "program": "The DFT code for the forces and phonopy 4.13 for the interpolation, with our own scripts for the force constants and sums", "known_error": "In our tests of r²SCAN on insulators without moments, the highest optical frequency at Γ, without any longitudinal shift, was typically 1.3% from the measured one (91 crystals) and the entropy at 298 K 1.2% (62), with nine in ten within about 6 and 4%, but one soft polar mode was 30% too low."}, "notes": ["The force constants are from frozen waves at 8 distinct wavevectors, on a superlattice that is at least 8 Å across.", "The LO–TO splitting is from Born charges and ε∞ found by perturbation theory with r²SCAN.", "The optical frequencies at Γ are without the shift of the longitudinal modes.", "On a superlattice under 10 Å across the displacements may be off by 5% or more, since it has few of the long waves on which they rest.", "The sums over the modes are given whether or not the crystal survives to each temperature, and leave out anharmonicity and thermal expansion.", "An instability between the calculated wavevectors could be missed, as could a weak one to a uniform strain.", "The Debye temperature is that of a Debye spectrum with the same mean frequency, and can lie far from the usual one, which rests on the sound waves.", "The dispersion's lines are in the reciprocal axes of the conventional cell, and run from Γ up to the wave that doubles the primitive cell. A point with * is interpolated, which is least sure for the lowest branches, and can make a real mode imaginary. At ζ = 0 the longitudinal modes have their shift for that direction. On a superlattice under 10 Å across, a low mode with * can be off by half or more, as one was in our test of HfVGe.", "Wavevectors q are in the reciprocal axes of the conventional cell.", "The remaining notes are on the crystal's structure and ground state.", "The gap in r²SCAN is typically 20 to 30% too narrow, by our tests."], "structure": {"cell": {"a": 11.442, "b": 4.228, "c": 12.042}, "sites": [["La", "4c", 0.0188, 0.25, 0.1733], ["Zn", "4c", 0.2494, 0.25, 0.805], ["In", "4c", 0.1583, 0.25, 0.5199], ["S", "4c", 0.1074, 0.25, 0.9407], ["S", "4c", 0.2815, 0.25, 0.2072], ["S", "4c", 0.4481, 0.25, 0.8387]], "relaxed_in": "r²SCAN", "starting_structure": "a calculated one from the Open Quantum Materials Database"}, "values": {"has_imaginary_modes": false, "highest_frequency_cm-1": 337, "optical_frequencies_at_gamma_cm-1": [22, 24, 29, 32, 42, 45, 47, 50, 50, 53, 55, 58, 61, 64, 65, 68, 76, 77, 80, 82, 82, 83, 85, 86, 96, 97, 101, 104, 112, 118, 123, 124, 128, 166, 167, 171, 172, 174, 174, 175, 182, 182, 186, 190, 191, 192, 192, 195, 199, 199, 204, 211, 215, 218, 222, 223, 232, 238, 240, 250, 259, 288, 292, 300, 303, 311, 316, 329, 330], "highest_longitudinal_frequency_at_gamma_cm-1": 335, "frequencies_at_zone_boundary_cm-1": {"q = (0, 0, 1/2)": [20, 20, 29, 29, 30, 30, 37, 37, 45, 45, 50, 50, 53, 53, 56, 56, 65, 65, 72, 72, 76, 76, 81, 81, 83, 83, 92, 92, 104, 104, 107, 107, 122, 122, 128, 128, 168, 168, 170, 170, 172, 172, 179, 179, 185, 185, 191, 191, 192, 192, 200, 200, 209, 209, 219, 219, 221, 221, 233, 233, 244, 244, 260, 260, 288, 288, 305, 305, 320, 320, 330, 330], "q = (1/2, 0, 0)": [21, 21, 30, 30, 30, 30, 40, 40, 43, 43, 53, 53, 59, 59, 60, 60, 65, 65, 68, 68, 79, 79, 80, 80, 81, 81, 86, 86, 97, 97, 107, 107, 124, 124, 135, 135, 166, 166, 170, 170, 173, 173, 179, 179, 185, 185, 191, 191, 192, 192, 199, 199, 215, 215, 217, 217, 223, 223, 225, 225, 246, 246, 256, 256, 294, 294, 300, 300, 318, 318, 336, 336], "q = (1/2, 0, 1/2)": [21, 21, 30, 30, 36, 36, 38, 38, 46, 46, 53, 53, 56, 56, 57, 57, 64, 64, 79, 79, 79, 79, 80, 80, 80, 80, 86, 86, 96, 96, 97, 97, 126, 126, 133, 133, 168, 168, 171, 171, 173, 173, 177, 177, 185, 185, 191, 191, 191, 191, 201, 201, 218, 218, 219, 219, 221, 221, 224, 224, 249, 249, 252, 252, 292, 292, 302, 302, 321, 321, 334, 334], "q = (0, 1/2, 0)": [41, 41, 45, 45, 47, 47, 49, 49, 54, 54, 59, 59, 64, 64, 67, 67, 76, 76, 77, 77, 98, 98, 98, 98, 104, 104, 113, 113, 124, 124, 126, 126, 134, 134, 152, 152, 163, 163, 167, 167, 170, 170, 170, 170, 177, 177, 191, 191, 199, 199, 202, 202, 207, 207, 211, 211, 217, 217, 218, 218, 248, 248, 249, 249, 289, 289, 301, 301, 314, 314, 316, 316], "q = (1/2, 1/2, 0)": [42, 42, 42, 42, 48, 48, 48, 48, 57, 57, 57, 57, 67, 67, 67, 67, 74, 74, 74, 74, 100, 100, 100, 100, 110, 110, 110, 110, 122, 122, 122, 122, 144, 144, 144, 144, 166, 166, 166, 166, 170, 170, 170, 170, 180, 180, 180, 180, 202, 202, 202, 202, 214, 214, 214, 214, 219, 219, 219, 219, 244, 244, 244, 244, 295, 295, 295, 295, 316, 316, 316, 316], "q = (0, 1/2, 1/2)": [43, 43, 45, 45, 47, 47, 52, 52, 55, 55, 58, 58, 64, 64, 67, 67, 77, 77, 77, 77, 96, 96, 97, 97, 104, 104, 117, 117, 119, 119, 126, 126, 130, 130, 152, 152, 163, 163, 164, 164, 170, 170, 172, 172, 186, 186, 188, 188, 198, 198, 202, 202, 206, 206, 212, 212, 216, 216, 234, 234, 236, 236, 248, 248, 289, 289, 301, 301, 313, 313, 316, 316], "q = (1/2, 1/2, 1/2)": [43, 43, 43, 43, 50, 50, 50, 50, 56, 56, 56, 56, 67, 67, 67, 67, 75, 75, 75, 75, 98, 98, 98, 98, 109, 109, 109, 109, 122, 122, 122, 122, 143, 143, 143, 143, 166, 166, 166, 166, 170, 170, 170, 170, 185, 185, 185, 185, 200, 200, 200, 200, 213, 213, 213, 213, 225, 225, 225, 225, 239, 239, 239, 239, 295, 295, 295, 295, 316, 316, 316, 316]}, "dispersion_cm-1": {"(ζ, 0, 0)": {"ζ = 0": [0, 0, 0, 22, 25, 29, 32, 42, 45, 49, 50, 53, 54, 55, 58, 61, 64, 65, 68, 76, 77, 80, 82, 82, 83, 86, 88, 96, 97, 101, 104, 112, 118, 123, 125, 141, 166, 167, 171, 172, 174, 175, 175, 182, 182, 186, 190, 191, 191, 191, 199, 199, 204, 211, 215, 218, 222, 223, 226, 232, 240, 250, 259, 260, 288, 297, 300, 303, 311, 329, 330, 335], "ζ = 1/4*": [16, 16, 22, 27, 28, 30, 32, 40, 44, 53, 53, 53, 53, 54, 54, 63, 63, 65, 66, 77, 79, 80, 80, 82, 82, 83, 88, 89, 98, 101, 102, 111, 120, 124, 129, 139, 166, 167, 169, 172, 173, 175, 177, 181, 183, 186, 191, 191, 191, 192, 199, 199, 211, 212, 215, 218, 222, 222, 223, 236, 238, 251, 256, 259, 290, 297, 297, 303, 312, 325, 333, 336], "ζ = 1/2": [21, 21, 30, 30, 30, 30, 40, 40, 43, 43, 53, 53, 59, 59, 60, 60, 65, 65, 68, 68, 79, 79, 80, 80, 81, 81, 86, 86, 97, 97, 107, 107, 124, 124, 135, 135, 166, 166, 170, 170, 173, 173, 179, 179, 185, 185, 191, 191, 192, 192, 199, 199, 215, 215, 217, 217, 223, 223, 225, 225, 246, 246, 256, 256, 294, 294, 300, 300, 318, 318, 336, 336]}, "(0, ζ, 0)": {"ζ = 0": [0, 0, 0, 22, 29, 32, 42, 45, 47, 47, 50, 50, 53, 55, 58, 61, 64, 65, 68, 76, 77, 80, 82, 83, 83, 85, 86, 96, 97, 101, 104, 112, 118, 123, 125, 128, 167, 171, 172, 174, 174, 175, 181, 182, 186, 190, 191, 191, 191, 195, 199, 199, 204, 211, 215, 218, 221, 222, 232, 238, 240, 250, 259, 278, 288, 292, 300, 303, 311, 316, 329, 330], "ζ = 1/4*": [33, 37, 38, 41, 42, 43, 45, 50, 50, 52, 56, 57, 59, 63, 65, 69, 75, 78, 82, 87, 89, 89, 91, 93, 95, 95, 98, 106, 109, 110, 114, 117, 129, 131, 134, 134, 164, 167, 168, 172, 173, 174, 178, 179, 181, 187, 188, 193, 199, 200, 202, 203, 207, 208, 212, 213, 216, 220, 223, 229, 235, 243, 249, 268, 288, 291, 299, 303, 308, 313, 324, 324], "ζ = 1/2": [41, 41, 45, 45, 47, 47, 49, 49, 54, 54, 59, 59, 64, 64, 67, 67, 76, 76, 77, 77, 98, 98, 98, 98, 104, 104, 113, 113, 124, 124, 126, 126, 134, 134, 152, 152, 163, 163, 167, 167, 170, 170, 170, 170, 177, 177, 191, 191, 199, 199, 202, 202, 207, 207, 211, 211, 217, 217, 218, 218, 248, 248, 249, 249, 289, 289, 301, 301, 314, 314, 316, 316]}, "(0, 0, ζ)": {"ζ = 0": [0, 0, 0, 22, 25, 29, 32, 42, 45, 47, 50, 50, 53, 55, 58, 61, 65, 68, 75, 76, 77, 80, 82, 82, 83, 85, 86, 96, 97, 101, 111, 112, 122, 123, 125, 128, 166, 167, 171, 172, 174, 174, 175, 182, 184, 186, 191, 191, 191, 195, 199, 199, 204, 211, 215, 218, 222, 223, 232, 238, 240, 246, 259, 260, 288, 292, 300, 306, 316, 326, 329, 330], "ζ = 1/4*": [14, 16, 22, 25, 27, 30, 31, 38, 46, 47, 48, 50, 53, 54, 57, 61, 66, 68, 75, 76, 77, 77, 81, 82, 82, 83, 88, 95, 99, 103, 109, 111, 121, 124, 126, 128, 167, 168, 171, 171, 173, 174, 176, 183, 183, 186, 191, 191, 192, 194, 199, 200, 206, 211, 216, 219, 221, 223, 232, 236, 242, 246, 259, 260, 288, 290, 303, 306, 317, 325, 329, 330], "ζ = 1/2": [20, 20, 29, 29, 30, 30, 37, 37, 45, 45, 50, 50, 53, 53, 56, 56, 65, 65, 72, 72, 76, 76, 81, 81, 83, 83, 92, 92, 104, 104, 107, 107, 122, 122, 128, 128, 168, 168, 170, 170, 172, 172, 179, 179, 185, 185, 191, 191, 192, 192, 200, 200, 209, 209, 219, 219, 221, 221, 233, 233, 244, 244, 260, 260, 288, 288, 305, 305, 320, 320, 330, 330]}}, "density_of_states": {"bin_width_cm-1": 20, "percent_of_modes": [0, 5, 13, 9, 10, 6, 6, 1, 11, 8, 10, 6, 4, 0, 4, 5, 2]}, "mean_frequency_cm-1": 152, "mean_frequency_by_element_cm-1": {"La": 104, "Zn": 134, "In": 54, "S": 206}, "debye_temperature_of_the_mean_frequency_K": 291, "widest_gap_cm-1": 10, "branch_groups": [{"branches": 36, "range_cm-1": [0, 152], "kinetic_energy_percent": {"In": 33, "La": 28, "Zn": 24, "S": 15}}, {"branches": 28, "range_cm-1": [161, 278], "kinetic_energy_percent": {"S": 85}}, {"branches": 8, "range_cm-1": [288, 337], "kinetic_energy_percent": {"S": 84, "Zn": 15}}], "zero_point_energy_meV_per_atom": 28.2, "vibrational_free_energy_meV_per_atom": {"50 K": 27, "100 K": 21, "200 K": -2, "298 K": -36, "600 K": -185, "1000 K": -442}, "vibrational_entropy_J_per_K_mol_atoms": {"50 K": 6.2, "100 K": 15.3, "200 K": 29.0, "298 K": 38.2, "600 K": 55.1, "1000 K": 67.7}, "isochoric_heat_capacity_J_per_K_mol_atoms": {"50 K": 9.4, "100 K": 16.8, "200 K": 22.1, "298 K": 23.6, "600 K": 24.6, "1000 K": 24.8}, "isochoric_specific_heat_at_298_K_J_per_g_K": 0.341, "mean_on_site_force_constant_N_per_m": {"La": 109, "Zn": 91, "In": 23, "S": 88}, "rms_displacement_along_one_axis_at_298_K_Å": {"La": 0.097, "Zn": 0.119, "In": 0.177, "S": 0.105}, "rms_displacement_along_one_axis_at_0_K_Å": {"La": 0.038, "Zn": 0.05, "In": 0.056, "S": 0.055}, "rms_displacement_by_axis_at_298_K_Å": {"La": {"a": 0.103, "b": 0.085, "c": 0.102}, "Zn": {"a": 0.101, "b": 0.126, "c": 0.127}, "In": {"a": 0.163, "b": 0.207, "c": 0.156}, "S": {"a": 0.101, "b": 0.106, "c": 0.108}}}, "ground_state": {"method": "r²SCAN", "program": "dft", "energy_above_hull_meV_per_atom": 100, "magnetic_order": "none"}, "notes_on_the_results": {"notes": ["The zone's boundary is listed only where a wave doubles the cell. The softest mode there has 89% of its kinetic energy on In, and moves the atoms mostly along b. In moves furthest."]}, "run_times": {"this_property": ["r²SCAN single point (24 atoms, 48 k-points): 60 s on 4 vCPUs (Intel Xeon).", "r²SCAN single point, 98 runs: from 19 s (24 atoms, 48 k-points) to 2.5 min (48 atoms, 24 k-points) on 16 vCPUs (Intel Xeon), summing to 1.8 h.", "r²SCAN DFPT permittivity and Born charges with their ground state (24 atoms, 40 k-points, further k-points of its own for the field's response): 2.3 min on 16 vCPUs (Intel Xeon).", "phonopy, phonon spectrum and thermal properties from given force constants (24 atoms): 7 s on 4 vCPUs (Intel Xeon).", "phonopy, phonon density of states from given force constants (24 atoms): 2 s on 4 vCPUs (Intel Xeon).", "phonopy, phonon dispersion from given force constants (24 atoms): 2 s on 4 vCPUs (Intel Xeon).", "Together these used 30 vCPU-hours."]}}